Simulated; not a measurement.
{"formula": "Sr4Zn3", "space_group": "R-3m", "property": "Bader charges", "method": {"name": "r²SCAN, with Bader's analysis of the density", "program": "our DFT code", "known_error": "In our tests on over 100 crystals, our DFT code's and VASP's mean charges of an element differed by 0.01 e in the median, and by about 0.3 e at most, in perchlorates, where our DFT code's match a calculation with all the electrons."}, "notes": ["Sites are numbered by element in the order of the structure's list, and are given only where an element's atoms differ by 0.05 e or more.", "A Bader charge is not an oxidation state: in a salt it's usually smaller, and in an alloy it also counts how the atoms share the space.", "Our own script averages the atoms' charges, and gives any maximum of the density on a bond between two like atoms of a non-metal or metalloid to those atoms.", "Electrons between the atoms, as in an electride, count as an atom's unless the density has a maximum there."], "structure": {"cell": {"a": 5.519, "c": 26.838}, "sites": [["Sr", "6c", 0, 0, 0.1235], ["Sr", "6c", 0, 0, 0.3737], ["Zn", "3a", 0, 0, 0], ["Zn", "6c", 0, 0, 0.2509]], "relaxed_in": "r²SCAN", "starting_structure": "a calculated one from the Alexandria database"}, "values": {"mean_charges_e": {"Sr": 1.17, "Zn": -1.56}, "charges_of_unlike_sites_e": {"Sr1": 1.14, "Sr2": 1.2, "Zn1": -1.33, "Zn2": -1.68}, "mean_basin_volumes_Å3": {"Sr": 25.5, "Zn": 44.6}}, "ground_state": {"method": "r²SCAN", "program": "our DFT code", "energy_above_hull_meV_per_atom": 64, "magnetic_order": "none"}, "run_times": {"this_property": ["Our DFT code, r²SCAN single point with Bader charges (7 atoms, 392 k-points): 18 s on 4 vCPUs (AMD EPYC)."]}}